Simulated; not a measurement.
{"title": "Co-reactant's ligand exchange, on α-cristobalite SiO₂(101) with 4.9 single silanols per nm²: first HfBr₄ binds at O–H and loses Br as HBr; and in this step H₂O replaces the grafted group's Br with OH, releasing HBr", "sort": "co-reactant's ligand exchange", "process": "Steps of this sort occur in a co-reactant's half-cycle of atomic layer deposition. These molecules and this surface are one of many combinations that were calculated for comparison, and need not be a working process.", "equation": "O–HfBr₃* + H₂O → O–HfBr₂(OH)* + HBr", "notation": "A star marks what is bound to the surface. The atoms before a grafted atom count the surface's hydrogens that its ligands have taken, and it may be bonded to more.", "surface": "α-cristobalite SiO₂(101) with 4.9 single silanols per nm², carrying the product of O–H* + HfBr₄ → O–HfBr₃* + HBr. Its Hf atom is bonded to one O and one OH of the face's own", "molecules": ["HfBr₄, hafnium tetrabromide", "H₂O, water", "HBr, hydrogen bromide"], "series": [{"series": "on several surfaces: first HfBr₄ binds at X–H and loses Br as HBr; and in this step H₂O replaces the grafted group's Br with OH, releasing HBr", "what_changes": "the surface", "here": "α-cristobalite SiO₂(101) with 4.9 single silanols per nm²"}, {"series": "on α-cristobalite SiO₂(101) with 4.9 single silanols per nm²: first MBr₄ binds at O–H and loses Br as HBr; and in this step H₂O replaces the grafted group's Br with OH, releasing HBr", "what_changes": "the central atom M", "here": "Hf"}, {"series": "on α-cristobalite SiO₂(101) with 4.9 single silanols per nm²: first HfL₄ binds at O–H and loses L as HL; and in this step H₂O replaces the grafted group's L with OH, releasing HL", "what_changes": "the ligand L", "here": "Br"}, {"series": "on α-cristobalite SiO₂(101) with 4.9 single silanols per nm²: first HfBr₄ binds at O–H and loses Br as HBr; and in this step HY replaces the grafted group's Br with Y, releasing HBr", "what_changes": "the molecule HY", "here": "H₂O"}, {"series": "on α-cristobalite SiO₂(101) with 4.9 single silanols per nm²: first HfBr₄ binds at O–H and loses Br as HBr; and in this step H₂O replaces the grafted group's Br with OH, releasing HBr, with or without a helper, whose own adsorption counts in energies from the gas", "what_changes": "the helping molecule", "here": "none"}], "method": {"slab": "The slab was cut from the bulk crystal, with two sheets of tetrahedra. Its lowest layers are held at the bulk's places, and their cut bonds are capped with H. Its top was annealed with the learned potential PET-MAD-S 1.6, and r²SCAN+rVV10 then chose among several forms. The cell has r²SCAN+rVV10's own lattice constants. For this record DFT relaxed all but the 40 held atoms of the slab's 115 (HfSi₃₂H₁₅O₆₄Br₃), in a periodic cell of 12.86 by 12.86 Å at 99° (1.63 nm²) that is 27.5 Å high.", "dft": "Plane-wave PAW DFT in our DFT code, with a cutoff of 540 eV (around which the plane waves fade out), the Γ point alone, Gaussian smearing of 0.01 eV and a dipole correction. Each gas is one molecule in a box, at the same cutoff. Structures were converged on r²SCAN+rVV10's own forces, to 0.03 eV/Å unless a doubt says otherwise, by our optimiser, in which a learned potential only chooses the next point. Each energy is then a single point with a search for lower electronic states, magnetic ones included. The values in HSE06-D3(BJ), rev-vdW-DF2, RPBE and ωB97M-V are such single points on r²SCAN+rVV10's structures, and not those methods' own minima or saddles. RPBE has no dispersion term, so can put a state that dispersion binds, as it does a large adsorbed molecule, far too high.", "search": "Paths were searched with the potential PET-MAD (PET-MAD-S 1.6, learned from r²SCAN without spin), with D3(BJ) added. From 8 choices of reacting atoms it relaxed 205 poses with the bonds half made, tried to climb from 34 of them to saddles, and drove the bonds from 20 other starts, and found 16 paths, repeats included. The choices were of these sorts: at the grafted Hf, with the molecule's hydrogen going straight to the Br; at the grafted Hf, with the molecule's proton passed on by an OH bonded to one Si; at the grafted Hf, with the molecule's proton passed on by an OH bonded to one Hf and one Si. A second learned potential made 162 further searches for saddles and relaxed 200 poses of the adsorbed gas. The path that is given began as the second potential's proposal. 6 of the lowest paths were then tried in DFT. The record gives one that runs downhill from the gas if there is one, and otherwise the lowest, preferring those without side reactions. Each saddle has a negative curvature in DFT, and was followed down on both sides. A lower path, or another reaction altogether, may exist. Any barrier between the gas and the path's start wasn't searched for in DFT.", "zero_point_terms": "They are harmonic, from the vibrations of 10 atoms at and around the reacting bonds, with all the others held. Each is for r²SCAN+rVV10's own states, and needn't suit a method whose value is between others.", "warnings": "The optimiser's points go through the program's interface for dynamics, which can warn of a trajectory's energy whenever the search jumps to an unrelated structure. A real change of electronic state at a given structure shows against its single point, and is then listed as a doubt."}, "known_errors": ["This sort of step missed our check against measurements. Against 4 measured apparent activation energies, of silanes with silica's OH and of water with Al–CH₃, with zero-point terms added, r²SCAN+rVV10 was off by 0.27 eV on average (31% of their mean size), and too low in 2. On the same structures the error was 0.26 eV (30%) in HSE06-D3(BJ), 0.28 eV (33%) in rev-vdW-DF2, 0.48 eV (56%) in RPBE. Of 5 differences over 0.3 eV between those cases, r²SCAN+rVV10 had the right sign in 3, and was off by 0.45 eV (55%) on average. One reference was measured in supercritical CO₂, and one is our slope through two measured rates. No barrier of a metal precursor, or on a nitride, was checked. As a rough test of energies, one molecule's ligand exchanges in r²SCAN+rVV10 released this share of a whole cycle's measured heat, which includes the film's condensation: 72% for Al₂O₃.", "In 97 random steps of this kind, searched with one potential, a second search with twice the tries found a path more than 0.1 eV lower, or one with no barrier, in 16, where barriers averaged 0.9 eV. Three slower ones hadn't ended, and neither search can find a mechanism that wasn't among its routes.", "On our structures, mostly of non-metals, VASP's single points repeated 133 of r²SCAN+rVV10's barriers to 0.008 eV on average (1% of their mean size), and 159 reaction energies to 0.012 eV (1%). A finer k-mesh moved such values by under 0.01 eV on average (under 1%), and by 0.17 eV at most.", "Energies are electronic ones, extrapolated to no smearing, with no zero-point, thermal or entropy terms and no spin–orbit coupling. They hold for this slab and coverage, and the slab's size wasn't varied for this case."], "reacting_bonds": {"site_and_mechanism": "at the grafted Hf, with the molecule's hydrogen going straight to the Br", "bonds_to_form": ["H117–Br114", "Hf112–O116"], "bonds_to_break": ["O116–H117"], "bonds_free_to_break_or_stay": ["Hf112–Br114"]}, "outcome": "One saddle was found on the path. The path's largest rise is from the path's start to the products apart.", "values": [{"quantity": "barrier", "definition": "The energy of the saddle less that of the path's start.", "eV": {"r²SCAN+rVV10": 1.06, "HSE06-D3(BJ)": 1.08, "rev-vdW-DF2": 0.95, "RPBE": 0.84, "ωB97M-V": 1.07}, "agreement": "The slab's 4 methods with dispersion span 0.13 eV, or 12% of r²SCAN+rVV10's value.", "zero_point_term_to_add_eV": {"r²SCAN+rVV10": -0.16}}, {"quantity": "saddle's energy from the gas", "definition": "The energy of the saddle less that of the reactants apart. It's negative where the saddle lies below the gas's level.", "eV": {"r²SCAN+rVV10": 0.03, "HSE06-D3(BJ)": 0.14, "rev-vdW-DF2": 0.04, "RPBE": 0.32, "ωB97M-V": 0.06}, "agreement": "The slab's 4 methods with dispersion agree on the sign, and span 0.11 eV.", "zero_point_term_to_add_eV": {"r²SCAN+rVV10": -0.06}}, {"quantity": "reverse barrier", "definition": "The energy of the saddle less that of the path's end.", "eV": {"r²SCAN+rVV10": 0.04, "HSE06-D3(BJ)": 0.02, "rev-vdW-DF2": 0.02, "RPBE": -0.03, "ωB97M-V": 0.06}, "agreement": "The slab's 4 methods with dispersion span 0.04 eV.", "zero_point_term_to_add_eV": {"r²SCAN+rVV10": -0.02}}, {"quantity": "largest rise", "definition": "Each method's own largest rise from one state to a later one, between the reactants and the products, among the states that it calculated. In r²SCAN+rVV10 it's from the path's start to the products apart.", "eV": {"r²SCAN+rVV10": 1.29, "HSE06-D3(BJ)": 1.27, "rev-vdW-DF2": 1.1, "RPBE": 0.87, "ωB97M-V": 1.26}, "agreement": "The slab's 4 methods with dispersion span 0.19 eV, or 15% of r²SCAN+rVV10's value.", "zero_point_term_to_add_eV": {"r²SCAN+rVV10": -0.19}}, {"quantity": "adsorption energy", "definition": "The energy of the path's start less that of the reactants apart. It's negative where the gas binds, before it reacts. Only places near the reacting sites were searched.", "eV": {"r²SCAN+rVV10": -1.04, "HSE06-D3(BJ)": -0.94, "rev-vdW-DF2": -0.91, "RPBE": -0.51, "ωB97M-V": -1.0}, "agreement": "The slab's 4 methods with dispersion agree on the sign, and span 0.13 eV, or 12% of r²SCAN+rVV10's value. RPBE, without dispersion, has the same sign as r²SCAN+rVV10.", "zero_point_term_to_add_eV": {"r²SCAN+rVV10": 0.1}}, {"quantity": "reaction energy", "definition": "The energy of the products apart less that of the reactants apart. It's negative where the step releases energy. The surface after was relaxed from this path's end, and may not be in its lowest form.", "eV": {"r²SCAN+rVV10": 0.25, "HSE06-D3(BJ)": 0.33, "rev-vdW-DF2": 0.18, "RPBE": 0.07, "ωB97M-V": 0.26}, "agreement": "The slab's 4 methods with dispersion agree on the sign, and span 0.15 eV, or 60% of r²SCAN+rVV10's value. RPBE, without dispersion, has the same sign as r²SCAN+rVV10.", "zero_point_term_to_add_eV": {"r²SCAN+rVV10": -0.08}}, {"quantity": "reaction energy before anything leaves", "definition": "The energy of the path's end less that of the reactants apart.", "eV": {"r²SCAN+rVV10": -0.01, "HSE06-D3(BJ)": 0.12, "rev-vdW-DF2": 0.02, "RPBE": 0.36, "ωB97M-V": 0.0}, "agreement": "The slab's 4 methods with dispersion lie on both sides of zero, and span 0.13 eV.", "zero_point_term_to_add_eV": {"r²SCAN+rVV10": -0.03}}, {"quantity": "desorption energy of what leaves", "definition": "The energy of the products apart less that of the path's end. It includes the surface's relaxation afterwards, and no barrier to it was searched for.", "eV": {"r²SCAN+rVV10": 0.26, "HSE06-D3(BJ)": 0.21, "rev-vdW-DF2": 0.16, "RPBE": -0.28, "ωB97M-V": 0.26}, "agreement": "The slab's 4 methods with dispersion agree on the sign, and span 0.10 eV, or 38% of r²SCAN+rVV10's value. RPBE, without dispersion, has the opposite sign to r²SCAN+rVV10.", "zero_point_term_to_add_eV": {"r²SCAN+rVV10": -0.05}}], "rate_constants": {"about": "log₁₀ of rates in s⁻¹ over one saddle at one site, by harmonic transition-state theory. Each takes its method's energies, and r²SCAN+rVV10's quantum vibrations of the atoms that the zero-point terms cover, with those under 50 cm⁻¹ raised to that. The spread is that of the methods with dispersion. It isn't the whole error, since tunnelling, other paths, anharmonic motion and the other atoms' entropy are left out. None is given where a barrier is too low for the theory, or from a molecule that the method binds by under 3kT. They haven't been checked against measurements, and aren't rates of growth or etching.", "tables": [{"of": "From the gas over the saddle. It's for a free site and an ideal gas at 1 Torr, and holds while adsorbed molecules mostly desorb again. None is given where they would mostly fill the site. The products lie above this saddle, so the whole step can be far slower.", "rates": [{"celsius": 200, "log10_per_second": {"r²SCAN+rVV10": 3.4, "HSE06-D3(BJ)": 2.2, "rev-vdW-DF2": 3.3, "RPBE": 0.3, "ωB97M-V": 3.0}, "spread_in_decades": 1.2}, {"celsius": 300, "log10_per_second": {"r²SCAN+rVV10": 3.4, "HSE06-D3(BJ)": 2.4, "rev-vdW-DF2": 3.3, "RPBE": 0.8, "ωB97M-V": 3.1}, "spread_in_decades": 1.0}, {"celsius": 400, "log10_per_second": {"r²SCAN+rVV10": 3.4, "HSE06-D3(BJ)": 2.6, "rev-vdW-DF2": 3.3, "RPBE": 1.2, "ωB97M-V": 3.2}, "spread_in_decades": 0.8}]}, {"of": "From the path's start over the saddle. The molecule can desorb instead, so this doesn't rank gases by how readily they react. The products lie above this saddle, so the whole step can be far slower.", "rates": [{"celsius": 100, "log10_per_second": {"r²SCAN+rVV10": 1.3, "HSE06-D3(BJ)": 1.1, "rev-vdW-DF2": 2.8, "RPBE": 4.4, "ωB97M-V": 1.3}, "spread_in_decades": 1.7}, {"celsius": 200, "log10_per_second": {"r²SCAN+rVV10": 4.1, "HSE06-D3(BJ)": 3.9, "rev-vdW-DF2": 5.2, "RPBE": 6.5, "ωB97M-V": 4.0}, "spread_in_decades": 1.3}, {"celsius": 300, "log10_per_second": {"r²SCAN+rVV10": 5.8, "HSE06-D3(BJ)": 5.7, "rev-vdW-DF2": 6.8, "RPBE": 7.8, "ωB97M-V": 5.8}, "spread_in_decades": 1.1}, {"celsius": 400, "log10_per_second": {"r²SCAN+rVV10": 7.1, "HSE06-D3(BJ)": 7.0, "rev-vdW-DF2": 7.9, "RPBE": 8.8, "ωB97M-V": 7.1}, "spread_in_decades": 0.9}]}]}, "notes": ["A separate search over sites and conformers found no product of this equation alone that lies more than 0.05 eV below this path's."], "states": {"about": "All of these are r²SCAN+rVV10's, unless a key names another method. An atom's number is its place in the cell, and a bonded neighbour is any atom within about 1.3 times the sum of the covalent radii, which at a saddle can be a mere contact. Energies count from the surface before the step, with any arriving gas far away. An imaginary wavenumber is from DFT's curvature along a direction that the optimiser's model gave, so its size is a lower limit. Stiff vibrations are the harmonic ones above 1300 cm⁻¹, of the atoms around the reacting bonds alone. A slab's gap and edges are those of the whole thin slab at its k-points, surface states and underside included, so they aren't the material's own. Where a molecule has no bound empty level, its LUMO is a state of its box. The dipole is the whole cell's, and is positive where its positive end is on top.", "in_order": [{"state": "the surface before the step", "is": "a minimum", "lengths_Å": {"Hf112–Br114": 2.51}, "stiff_vibrations_per_cm": [3547], "bonded_neighbours_Å": {"Hf112": "O98 1.92, O105 2.35, Br113 2.48, Br114 2.51, Br115 2.54", "Br114": "Hf112 2.51"}, "bader_charges_e": {"Hf112": 2.44, "Br114": -0.6}, "gap_eV": {"r²SCAN+rVV10": 4.51, "HSE06-D3(BJ)": 5.34}, "band_edges_from_the_vacuum_eV": {"r²SCAN+rVV10": {"highest_filled": -7.58, "lowest_empty": -3.07}, "HSE06-D3(BJ)": {"highest_filled": -8.09, "lowest_empty": -2.74}}, "dipole_e_Å": -0.45}, {"state": "the arriving gas", "is": "a molecule of H₂O", "lengths_Å": {"O116–H117": 0.96}, "stiff_vibrations_per_cm": [1642, 3811, 3913], "bonded_neighbours_Å": {"O116": "H117 0.96, H118 0.96", "H117": "O116 0.96"}, "bader_charges_e": {"O116": -1.13, "H117": 0.57}, "homo_lumo_gap_eV": {"r²SCAN+rVV10": 7.22, "HSE06-D3(BJ)": 7.97}}, {"state": "the path's start", "is": "a minimum", "energy_eV": -1.04, "lengths_Å": {"H117–Br114": 3.24, "Hf112–O116": 2.26, "O116–H117": 0.97, "Hf112–Br114": 2.63}, "stiff_vibrations_per_cm": [1638, 3169, 3534, 3786], "bonded_neighbours_Å": {"Hf112": "O98 1.96, O116 2.26, O105 2.35, Br113 2.50, Br115 2.55, Br114 2.63", "Br114": "Hf112 2.63", "O116": "H117 0.97, H118 0.99, Hf112 2.26", "H117": "O116 0.97"}, "bader_charges_e": {"Hf112": 2.53, "Br114": -0.67, "O116": -1.25, "H117": 0.62, "sum over the atoms from the gas": 0.03}, "gap_eV": {"r²SCAN+rVV10": 4.4, "HSE06-D3(BJ)": 5.3}, "dipole_e_Å": -0.62}, {"state": "the saddle", "is": "a saddle", "energy_eV": 0.03, "lengths_Å": {"H117–Br114": 1.43, "Hf112–O116": 1.92, "O116–H117": 2.12, "Hf112–Br114": 3.32}, "angles_deg": {"O116–H117–Br114": 125, "Hf112–Br114–H117": 65, "H117–O116–Hf112": 96, "Br114–Hf112–O116": 68}, "imaginary_wavenumber_per_cm": 167, "stiff_vibrations_per_cm": [2485, 3565, 3778], "bonded_neighbours_Å": {"Hf112": "O116 1.92, O98 1.93, O105 2.40, Br113 2.49, Br115 2.61, Br114 3.32", "Br114": "H117 1.43, Hf112 3.32", "O116": "H118 0.97, Hf112 1.92", "H117": "Br114 1.43"}, "bader_charges_e": {"Hf112": 2.54, "Br114": -0.19, "O116": -1.28, "H117": 0.2}, "gap_eV": {"r²SCAN+rVV10": 5.07, "HSE06-D3(BJ)": 5.87}, "dipole_e_Å": -0.49}, {"state": "the path's end", "is": "a minimum", "energy_eV": -0.01, "lengths_Å": {"H117–Br114": 1.42, "Hf112–O116": 1.9, "O116–H117": 2.94, "Hf112–Br114": 3.11}, "stiff_vibrations_per_cm": [2595, 3663, 3731], "bonded_neighbours_Å": {"Hf112": "O116 1.90, O98 1.94, O105 2.39, Br113 2.50, Br115 2.63, Br114 3.11", "Br114": "H117 1.42, Hf112 3.11", "O116": "H118 0.97, Hf112 1.90", "H117": "Br114 1.42"}, "bader_charges_e": {"Hf112": 2.55, "Br114": -0.12, "O116": -1.27, "H117": 0.16}, "gap_eV": {"r²SCAN+rVV10": 5.15, "HSE06-D3(BJ)": 5.87}, "dipole_e_Å": -0.31}, {"state": "the surface after the step", "is": "a minimum", "lengths_Å": {"Hf112–O116": 1.9}, "stiff_vibrations_per_cm": [3670, 3781], "bonded_neighbours_Å": {"Hf112": "O116 1.90, O98 1.93, O105 2.45, Br113 2.49, Br115 2.56", "O116": "H118 0.97, Hf112 1.90"}, "bader_charges_e": {"Hf112": 2.53, "O116": -1.26}, "gap_eV": {"r²SCAN+rVV10": 5.15, "HSE06-D3(BJ)": 5.99}, "band_edges_from_the_vacuum_eV": {"r²SCAN+rVV10": {"highest_filled": -7.38, "lowest_empty": -2.23}, "HSE06-D3(BJ)": {"highest_filled": -7.91, "lowest_empty": -1.92}}, "dipole_e_Å": -0.58}, {"state": "the leaving gas", "is": "a molecule of HBr", "lengths_Å": {"H117–Br114": 1.42}, "stiff_vibrations_per_cm": [2637], "bonded_neighbours_Å": {"Br114": "H117 1.42", "H117": "Br114 1.42"}, "bader_charges_e": {"Br114": -0.13, "H117": 0.13}, "homo_lumo_gap_eV": {"r²SCAN+rVV10": 6.8, "HSE06-D3(BJ)": 7.32}}]}, "structures": {"about": "Positions in Å of the reacting groups and the atoms that hold them, with the vacuum along +z. The slab is periodic in its plane, so two bonded atoms may be printed a cell apart. The minima and saddles are r²SCAN+rVV10's.", "the path's start": "O98 1.75 11.24 13.86; O105 4.67 11.59 14.12; Hf112 2.82 11.17 15.50; Br113 1.06 10.44 17.11; Br114 4.94 10.54 16.92; Br115 2.94 13.63 16.15; O116 2.99 8.98 14.98; H117 2.75 8.46 15.76; H118 3.87 8.64 14.67", "the saddle": "O98 1.59 11.27 13.84; O105 4.72 11.60 14.15; Hf112 2.71 11.23 15.42; Br113 1.01 10.89 17.21; Br114 5.12 10.91 17.68; Br115 3.24 13.72 15.96; O116 3.48 9.47 15.41; H117 4.57 9.68 17.21; H118 4.06 8.89 14.89", "the path's end": "O98 1.57 11.29 13.86; O105 4.70 11.50 14.11; Hf112 2.73 11.23 15.42; Br113 1.01 11.03 17.22; Br114 4.91 11.21 17.64; Br115 3.34 13.75 15.82; O116 3.38 9.44 15.36; H117 4.78 9.82 17.91; H118 3.99 8.81 14.95"}, "run_times": ["search for the lowest product with the learned potential PET-MAD and D3(BJ), 2 runs (117 to 118 atoms): 218 to 577 s each on 16 vCPUs (AMD EPYC, Intel Xeon).", "first guesses at the step's saddles with the learned potential PET-MAD and D3(BJ), 2 runs (117 to 118 atoms): 274 to 583 s each on 16 vCPUs (AMD EPYC).", "relaxations with a learned potential, and not DFT, 3 runs (115 to 118 atoms): 34 to 66 s each on one shared H100.", "checks of the proposed structures with the learned potential PET-MAD and D3(BJ), 3 runs (117 to 118 atoms): 22 to 422 s each on 8 vCPUs (AMD EPYC, Intel Xeon).", "r²SCAN+rVV10 relaxation in our DFT code, with the learned potential PET-MAD choosing the steps, 16 runs (112 to 118 atoms): 25 to 117 s each on 16 vCPUs (AMD EPYC, Intel Xeon).", "r²SCAN+rVV10 single point in our DFT code, with a search for lower electronic states, 19 runs (112 to 118 atoms): 40 to 199 s each on 16 vCPUs (AMD EPYC, Intel Xeon).", "r²SCAN+rVV10 relaxation of a molecule in our DFT code, with the learned potential PET-MAD choosing the steps, 3 runs (2 to 5 atoms): 12 to 29 s each on 8 vCPUs (AMD EPYC, Intel Xeon).", "r²SCAN+rVV10 single point of a molecule in our DFT code, with a search for lower electronic states, 3 runs (2 to 5 atoms): 15 to 39 s each on 8 vCPUs (AMD EPYC).", "search for the step's paths with the learned potential PET-MAD and D3(BJ) (118 atoms): 4,737 s on 16 vCPUs (AMD EPYC).", "searches for saddles and their ends with a learned potential, and not DFT, 3 runs (118 atoms): 38 to 455 s each on one shared H100.", "turning groups about their bonds, with no energies: 2 s on 4 vCPUs (AMD EPYC).", "r²SCAN+rVV10 search for saddles and their ends in our DFT code, with the learned potential PET-MAD choosing the steps (118 atoms): 2,954 s on 16 vCPUs (AMD EPYC).", "rev-vdW-DF2 single point of a molecule in our DFT code, with a search for lower electronic states, 2 runs (2 to 3 atoms): 11 to 25 s each on 8 vCPUs (AMD EPYC, Intel Xeon).", "RPBE single point of a molecule in our DFT code, with a search for lower electronic states, 2 runs (2 to 3 atoms): 6 to 15 s each on 8 vCPUs (AMD EPYC, Intel Xeon).", "HSE06-D3(BJ) single point of a molecule in our DFT code, with a search for lower electronic states, 2 runs (2 to 3 atoms): 12 to 28 s each on 8 vCPUs (AMD EPYC, Intel Xeon).", "ωB97M-V single point of a molecule in our DFT code, with a search for lower electronic states, 2 runs (2 to 3 atoms): 34 to 63 s each on 8 vCPUs (AMD EPYC, Intel Xeon).", "rev-vdW-DF2 single point in our DFT code, with a search for lower electronic states (115 atoms): 46 s on 16 vCPUs (AMD EPYC).", "RPBE single point in our DFT code, with a search for lower electronic states (115 atoms): 47 s on 16 vCPUs (AMD EPYC).", "HSE06-D3(BJ) single point in our DFT code, with a search for lower electronic states (115 atoms): 21 s on one H200.", "ωB97M-V single point in our DFT code, with a search for lower electronic states (115 atoms): 36 s on one H200.", "rev-vdW-DF2 single points on 4 structures in our DFT code, with a search for lower electronic states (118 atoms): 675 s on 16 vCPUs (Intel Xeon).", "RPBE single points on 4 structures in our DFT code, with a search for lower electronic states (118 atoms): 213 s on 16 vCPUs (AMD EPYC).", "HSE06-D3(BJ) single points on 4 structures in our DFT code, with a search for lower electronic states (118 atoms): 61 s on one H200.", "ωB97M-V single points on 4 structures in our DFT code, with a search for lower electronic states (118 atoms): 157 s on one H200.", "r²SCAN+rVV10 force constants by finite differences in our DFT code, 5 runs (115 to 118 atoms): 454 to 1,311 s each on 16 vCPUs (AMD EPYC, Intel Xeon).", "r²SCAN+rVV10 force constants by finite differences in our DFT code, 2 runs (2 to 3 atoms): 35 to 61 s each on 8 vCPUs (AMD EPYC, Intel Xeon)."]}